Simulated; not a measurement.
{"step": "MoBr4* + H* → MoBr3* + HBr*", "face": "β-Mo₂N(001)", "about": "Part of a network of reactions for the thermal atomic layer deposition of Mo2N on itself. The slab was cut from the crystal at rev-vdW-DF2's lattice (a = 4.244, c = 7.987 Å), and is 10.3 Å thick, with its lowest 67% of atoms held and Mo and N outermost. In rev-vdW-DF2 it had the lowest surface energy of 12 endings with the film's own formula, of 8 low-index faces that aren't polar, each in its smallest cell. In rev-vdW-DF2's tests of this slab with Cl, CO and an adatom, a finer k-mesh than the energies' moved an energy of adsorption by up to 0.03 eV (1.3%), a wider cell (where the site was the same) by 0.01 eV (0.4%), and more held layers by 0.01 eV (0.6%), where the percentages are of those energies' mean size. In rev-vdW-DF2 3.5% of the bulk crystal's phonon modes are imaginary, down to 125i cm⁻¹, so it may distort, though this slab didn't. By that functional's static energies this ending would take up more N wherever the film is stable, so a lone fragment here binds to a face that would probably be partly covered. Vibrations are taken on a rigid slab, so by the reduced mass the stretch of a bond to one of its N, other than H's, can be a quarter or more too low. The film is taken to be this form of the crystal, though it may grow in another, or be amorphous.", "method": "Plane-wave PAW DFT in our DFT code. rev-vdW-DF2 made the structures and vibrations, from starts that learned potentials proposed, and r²SCAN+rVV10, optB88-vdW and RPBE are single points on those structures. optB88-vdW is close kin to rev-vdW-DF2, so their agreement shows little, and RPBE has no dispersion, so it binds large fragments too weakly. A star marks what is adsorbed. Each fragment is alone in its cell on a clean face, where a film that grows is crowded and rough. Energies are electronic, with no zero-point energy unless they say so. The slab is Mo72N36, with its lowest 72 atoms held, in a cell of 1.08 nm² by 25 Å, with a dipole correction. Its k-mesh is 2×2 shifted for structures and 3×3 shifted for energies, which are extrapolated from a Gaussian smearing of 0.2 eV. Each energy had a search for lower electronic states. rev-vdW-DF2's also tested for a magnet, and the other methods have spin only where it found one. Wavenumbers are with the slab held still, so by the reduced mass the stretch of a bond to one of its atoms is too low, by up to about half where that atom is much the lighter. Reactants and products are each at their lowest found, and apart, from runs that aren't among those timed here. For a metal complex that any cycle doses, a whole silane, H2, O2, O3 and N2O, that is only among the forms in which it lands from the gas. Atoms count as bonded within 1.22 times the sum of their covalent radii plus 0.1 Å, and hollows of different stacking aren't told apart.", "search": "The learned potential PET-MAD began 36 scans and 80 guesses with the bonds half made, and refined the lowest. Another learned potential climbed from 32 copies of the lowest tops. DFT tried 1 of the lowest paths, and a lower one may exist. Moves between sites and conformers are taken to be faster than the step. One calculator jumped between all these structures, which is the likely cause of any warning on its trajectory's energy.", "known_errors": ["Against 15 barriers of small molecules on Ru, Rh, Ir and NiAl, derived from measurements (three are those of functionals that match molecular beams, one of them RPBE), the mean absolute error was 0.41 eV (46% of the mean size) in rev-vdW-DF2, 0.50 (55%) in r²SCAN+rVV10, 0.35 (39%) in optB88-vdW and 0.16 (18%) in RPBE. On average rev-vdW-DF2 put the 7 from the gas 0.56 eV (77%) too low, the 5 splittings on the surface 0.29 eV (31%) too low and the 3 recombinations 0.28 eV (22%) too high. In rev-vdW-DF2, 29 differences between them of over 0.2 eV (0.87 on average) were 58% off, and 86% had the right sign. So rev-vdW-DF2 missed our pass mark (0.2 eV and 25%, with differences under 50% off and 85% right in sign). RPBE met it. Trends between faces are barely tested. No measured case had a halogen, a precursor or a large ligand, or was on Mo or a silicide.", "In all 26 whole reactions that were checked against tabulated enthalpies (of metal halides, carbonyls and RuO₄), all four methods put the way from the gaseous precursor to the film too far uphill, by a mean 1.6 to 1.9 eV a molecule (47% to 57% of the mean size). Their spread doesn't show this error, and how it's shared among the steps is unknown.", "A random 162 steps were searched again on PET-MAD alone, about three times as hard and from another seed. In rev-vdW-DF2 its top was over 0.1 eV lower (about 14% of a typical barrier) in 24, and that much higher in 11. Only 10 of the lower ones were converged saddles that lead to the products, and those were at most 0.5 eV lower.", "As a test of the program alone, VASP made r²SCAN+rVV10 single points on the same structures for 1099 steps of smaller fragments without spin. Its barriers differed from our DFT code's by a mean 0.004 eV (0.6% of their mean size), and by at most 0.03."], "outcome": "On the lowest proposed path DFT couldn't converge this step's saddle, so the barrier is only an estimate, which may be too high or too low. The top is no stationary point: DFT relaxed it with its reacting coordinates held where PET-MAD's path was highest, and with springs on any other bond within the adsorbate that was about to part. Its distances from the slab were held too, as a first relaxation slid away from that point or was otherwise unsound. ", "in_rev-vdW-DF2": {"apart": {"MoBr4*": "Mo to 1 Mo; Br to 1 Mo (×4)", "H*": "H to 4 Mo", "HBr*": "Br to 1 Mo"}, "at_the_top": {"bonds_to_the_slab_Å": {"Mo1–Mo(s)": [2.4, 2.44, 2.87, 2.9, 3.17], "Mo1–N(s)": [2.47], "Br2–Mo(s)": [2.64], "Br3–Mo(s)": [2.65], "Br4–Mo(s)": [2.63]}, "own_bonds_Å": {"Mo1–Br2": 2.85, "Mo1–Br3": 2.61, "Mo1–Br4": 2.77, "Br5–H6": 1.41}, "bader_charge_e": -0.93, "bader_charges_e": {"Mo1": 0.62, "Br2": -0.53, "Br3": -0.49, "Br4": -0.52, "Br5": -0.17, "H6": 0.16}, "work_function_eV": {"clean": 4.15, "with_it": 4.49}, "d_band_centre_of_the_bonded_atoms_when_clean_eV": -0.33, "largest_move_of_a_slab_atom_Å": 0.43, "wavenumbers_cm-1": "364i 227i 29i 21 39 48 61 66 79 86 112 138 149 152 170 197 227 2488", "structure_Å": "Mo1 0.00 0.00 1.07; Br2 2.07 1.63 2.16; Br3 -0.84 -2.07 2.41; Br4 -2.09 1.30 2.35; Br5 2.23 -4.24 2.66; H6 1.03 -3.51 2.70; Mo(s) 0.04 -0.71 -2.01; Mo(s) 1.79 0.86 -0.35; Mo(s) -1.38 -2.19 -0.18; N(s) 0.02 2.17 -0.11; Mo(s) 1.50 -2.10 -0.25; Mo(s) -1.85 0.83 -0.23"}}, "notes": ["MoBr3* has no energy, as it relaxed to MoBr2* + Br*."], "doubts": ["Some of these results are doubtful; see the notes after them."], "notes_on_the_results": {"doubts": ["MoBr4* has a moment in r²SCAN+rVV10 that differs from rev-vdW-DF2's by over 2 μB, so that energy may include the slab's own magnetism.", "The top had the program's warning on its electronic state: density in vacuum."]}, "run_times": ["a search for a fragment's poses with the learned potential PET-MAD (113 atoms): 1,247 s on 16 vCPUs (AMD EPYC).", "a search for a step's saddles with the learned potential PET-MAD (114 atoms): 4,818 s on 16 vCPUs (AMD EPYC).", "rev-vdW-DF2 search for a saddle and its ends in our DFT code, with the learned potential PET-MAD choosing the steps (114 atoms): 6,668 s on 16 vCPUs (AMD EPYC).", "rev-vdW-DF2 relaxation of a slab in our DFT code (108 atoms): 56 s on 16 vCPUs (AMD EPYC).", "rev-vdW-DF2 single point on a slab in our DFT code, with a search for lower electronic states, 3 runs (108 to 114 atoms): 35 to 680 s each on 16 vCPUs (AMD EPYC, Intel Xeon).", "r²SCAN+rVV10 single point on a slab in our DFT code, with a search for lower electronic states, 2 runs (108 to 114 atoms): 332 to 522 s each on 16 vCPUs (Intel Xeon).", "optB88-vdW single point on a slab in our DFT code, with a search for lower electronic states, 2 runs (108 to 114 atoms): 87 to 247 s each on 16 vCPUs (AMD EPYC, Intel Xeon).", "RPBE single point on a slab in our DFT code, with a search for lower electronic states, 2 runs (108 to 114 atoms): 124 to 180 s each on 16 vCPUs (Intel Xeon).", "searches for saddles and their ends with a learned potential, and not DFT (114 atoms): 22 s on one shared H100.", "rev-vdW-DF2 relaxation of a held top in our DFT code, with the learned potential PET-MAD choosing the steps (114 atoms): 94 s on 16 vCPUs (AMD EPYC).", "rev-vdW-DF2 force constants of an adsorbate by finite differences in our DFT code (114 atoms): 1,376 s on 16 vCPUs (Intel Xeon)."]}